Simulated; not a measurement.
{"formula": "Ir2InGa2", "space_group": "P4/mbm", "property": "plasma frequency and Fermi velocity", "method": {"name": "r²SCAN", "program": "The DFT code and BoltzTraP2 26.3.1", "known_error": "In our tests on 28 metals, its plasma frequencies missed the measured ones by 13% in the median and were mostly too high, most of all in the magnets Fe and FeSn, at 1.7 and 2.6 times the measured."}, "notes": ["BoltzTraP2 interpolated the bands from 840 irreducible k-points. The sums over the Fermi surface are at 300 K, without spin–orbit coupling. The plasma frequency is Drude's, unscreened. All electrons are taken to have one mean free path λ, which isn't calculated. Correlations that make electrons heavier are left out."], "structure": {"cell": {"a": 7.343, "c": 2.954}, "sites": [["Ir", "4g", 0.1522, 0.6522, 0], ["In", "2a", 0, 0, 0], ["Ga", "4h", 0.3567, 0.8567, 0.5]], "relaxed_in": "r²SCAN", "starting_structure": "a calculated one from the Alexandria database"}, "values": {"plasma_frequency_eV": 5.06, "rms_fermi_velocity_1e5_m_per_s": 7.8, "resistivity_times_mean_free_path_1e-16_ohm_m2": 15.9, "lowest_plasma_frequency_eV": 3.96, "highest_plasma_frequency_eV": 5.53, "resistivity_times_mean_free_path_along_best_axis_1e-16_ohm_m2": 13.7, "resistivity_times_mean_free_path_along_worst_axis_1e-16_ohm_m2": 24.0}, "ground_state": {"method": "r²SCAN", "program": "dft", "energy_above_hull_meV_per_atom": 99, "magnetic_order": "none"}, "notes_on_the_results": {"notes": ["The plasma frequency is 5.53 eV in the ab plane and 3.96 along c, with a root mean square of 5.06. On their own k-mesh, these sums have 0.26 states per eV and atom at the Fermi level.", "The resistivity times λ is 13.7 × 10⁻¹⁶ Ω m² in the ab plane and 24.0 along c, with a harmonic mean of 15.9."]}, "run_times": {"this_property": ["r²SCAN single point with band energies (10 atoms, 288 k-points, bands at 60 k-points): 30 s on 4 vCPUs (Intel Xeon).", "r²SCAN single point with band energies, 6 runs (10 atoms, 288 k-points): from 6 s (bands at 140 k-points) to 21 s (bands at 320 k-points) on 16 vCPUs, summing to 80 s.", "BoltzTraP2, band interpolation and Boltzmann transport, 4 runs (10 atoms, 6 bands): from 10 s (330 irreducible k-points) to 15 s (840 irreducible k-points) on 4 vCPUs (AMD EPYC), summing to 48 s.", "Together these used 27 vCPU-minutes."]}}